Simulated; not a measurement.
{"formula": "Bi2Se3", "space_group": "R-3m", "property": "a dopant's or impurity's charge states, levels and formation energy", "of": {"defect": "Gd on Bi's site"}, "series": ["Guests on Bi's site in Bi2Se3 (R-3m)", "Gd on Bi's site in different crystals"], "results": {"r²SCAN+rVV10": {"method": {"name": "r²SCAN+rVV10 supercell at one k-point, searched from several starting structures in PBEsol, corrected for its size, and set against HSE06's band edges, with the energies of the states that are stable or nearly so from a larger supercell of 95 atoms at four k-points, with the 4f electrons of Gd held in the core, as many as Gd³⁺ has", "program": "VASP 6.6.1 for the supercells and the alignment of the band edges, and our DFT code for the host's permittivities, gap in HSE06 and competing phases, with our own scripts for the search, the relaxations and the size correction", "known_error": "As it's run here, against 16 measured levels of s and p elements on a site (12 in Si or Ge), this method was 0.09 eV off on average, or 7% of the gap (34% at worst), where guessing mid-gap is 31% off. That passed our mark. It gave no value for 2 more. For impurities of all sorts it missed our pass mark in Ge, since it lacked over a fifth of the levels and it often mistook the change from one guest to another: 29 levels were 24% of the gap off on average, and mostly too high. The tests of the method as it's run here weren't blind: the calculation, and our rules for which values count, were refined after results on those cases had been seen, though nothing was fitted to them. Any level at which the 4f shell of Gd gains or loses an electron is missing, and so is any charge that needs one. Formation energies were checked only for 8 interstitial 3d metals in Si, and were 0.43 eV (16%) from measured ones on average, and mostly too low.", "formation_energies": "They are VASP's, all raised by 0.03 eV, which is our DFT code's difference from it on single points at a charge of 0, each with its own elements. That is because VASP's PAW files here are lighter."}, "values": {"host_band_gap_in_HSE06_eV": 0.81, "stable_charges": [0], "transition_levels": [], "formation_energy_with_fermi_level_at_valence_band_top_eV": {"0": -4.15}, "formation_energy_with_fermi_level_in_mid_gap_eV": -4.15, "growth_for_these_energies": {"chemical_potentials_from_elements_at_0_K_eV": {"Gd": 0.0, "Bi": 0.0}}}, "bader_charges": {"method": "Bader's partition of r²SCAN+rVV10's density in our DFT code, on VASP's structures and spins, in units of e. They are usually much smaller than formal charges.", "by_the_cell's_charge": {"0": {"guest": 1.85, "atom_that_it_replaces": 1.11, "nearest_neighbours": [{"element": "Se", "count": 6, "mean_charge": -0.91, "in_the_perfect_crystal": -0.78}]}}}, "second_code": {"method": "Our DFT code repeated the stable states in r²SCAN+rVV10 as single points on VASP's structures and spins, with its own PAW files and its own energies of the elements. It then searched each for a lower electronic state, with the spin free and the atoms held. The structures, the band edges, any change in a larger supercell and any hydrogen-like estimate are taken from the first calculation, so those aren't checked.", "formation_energy_from_the_elements_in_mid_gap": {"VASP_eV": -4.18, "dft_eV": -4.15, "difference_as_percent": 0.6}, "search_by_charge": {"0": "It found no state more than 0.05 eV lower."}}}, "HSE06": {"method": {"name": "HSE06 supercell at one k-point, with the atoms relaxed from where r²SCAN+rVV10 left them after a search in PBEsol, and corrected for its size, with r²SCAN+rVV10's changes of energy in a larger supercell of 95 atoms at four k-points, with the 4f electrons of Gd held in the core, as many as Gd³⁺ has", "program": "Our DFT code, after the semilocal runs in VASP 6.6.1, with our own scripts for the search, the relaxations and the size correction", "known_error": "As it's run here, against 18 measured levels of s and p elements on a site (13 in Si or Ge), this method was 0.08 eV off on average, or 9% of the gap (36% at worst), and mostly too high, where guessing mid-gap is 32% off. That passed our mark. For impurities of all sorts it missed our pass mark in Ge, since it lacked over a fifth of the levels and it often mistook the change from one guest to another: 30 levels were 24% of the gap off on average, and mostly too high. The tests of the method as it's run here weren't blind: the calculation, and our rules for which values count, were refined after results on those cases had been seen, though nothing was fitted to them. Any level at which the 4f shell of Gd gains or loses an electron is missing, and so is any charge that needs one."}, "values": {"host_band_gap_eV": 0.84, "stable_charges": [0], "transition_levels": []}}, "DD-RSH-CAM": {"method": {"name": "DD-RSH-CAM supercell at one k-point, with the atoms relaxed from where r²SCAN+rVV10 left them after a search in PBEsol, and corrected for its size, with r²SCAN+rVV10's changes of energy in a larger supercell of 95 atoms at four k-points, with the 4f electrons of Gd held in the core, as many as Gd³⁺ has", "program": "Our DFT code, after the semilocal runs in VASP 6.6.1, with our own scripts for the search, the relaxations and the size correction", "known_error": "As it's run here, against 16 measured levels of s and p elements on a site (13 in Si or Ge), this method was 0.10 eV off on average, or 10% of the gap (42% at worst), and mostly too high, where guessing mid-gap is 31% off. That passed our mark. It gave no value for 2 more. For impurities of all sorts it missed our pass mark in Ge, since it lacked over a fifth of the levels and it often mistook the change from one guest to another: 30 levels were 23% of the gap off on average, and mostly too high. The tests of the method as it's run here weren't blind: the calculation, and our rules for which values count, were refined after results on those cases had been seen, though nothing was fitted to them. Any level at which the 4f shell of Gd gains or loses an electron is missing, and so is any charge that needs one."}, "values": {"host_band_gap_eV": 0.75, "stable_charges": [0], "transition_levels": []}}}, "formation_energy_from_the_elements_in_mid_gap": {"about": "The guest comes from its element at 0 K, and any atom that it replaces returns to its own, so no compound limits their chemical potentials. The Fermi level is in the middle of HSE06's gap, and each method has its own lowest charge there. The elements have r²SCAN's structures and magnetic orders in each method, but for weak moments and moves worth under 0.05 eV, and any change that r²SCAN found in a larger supercell is added in each. Unless it's noted otherwise, the r²SCAN and rev-vdW-DF2 values are VASP's, shifted by our DFT code's difference from it on single points in r²SCAN. The HSE06 value comes from the same code and supercells as its levels, with no dispersion forces. The rev-vdW-DF2 value comes from single points in VASP on r²SCAN's structures and spins, at each charge within 0.5 eV of the lowest in r²SCAN. HSE06's and rev-vdW-DF2's formation energies haven't been checked against measurements. The 4f electrons of Gd are held in the core, in the metal too, which may move all these values alike by some tenths of an eV.", "r²SCAN+rVV10": {"program": "VASP, shifted towards our DFT code", "charge": 0, "energy_eV": -4.15}, "HSE06": {"program": "our DFT code", "charge": 0, "energy_eV": -4.26, "by_charge_with_fermi_level_at_valence_band_top_eV": {"0": -4.26}}, "rev-vdW-DF2": {"program": "VASP, shifted towards our DFT code", "charge": 0, "energy_eV": -3.6}, "agreement": {"on_the_sign": "they agree", "spread_eV": 0.66, "spread_as_percent_of_the_mean_size": 16}}, "explaining_quantities": {"about": "These are for the first supercell, and the charges that came out stable, except those whose energy is only an estimate. Each functional relaxes from the last one's structure, and stops once it's predicted to gain under 8 meV more (16 in r²SCAN, after its first step), so distances may be a few hundredths of an Å off its own minimum, or still the last one's. One k-point can split bonds that should be equal, by as much as 6% for a soft centre in a narrow gap, and so a splitting of that size doesn't show a real distortion. A guest's move off its site may be false too. Orbitals are Kohn–Sham ones at the supercell's one k-point, which misses the band edges, and count from that functional's own valence-band top with no correction for the cell's charge, so they aren't transition levels. The nearest atoms needn't all be bonded.", "host_band_edges_on_r²SCAN+rVV10's_structure_with_the_mean_potentials_aligned": {"r²SCAN+rVV10": {"valence_band_top_eV": 0.0, "conduction_band_bottom_eV": 0.59}, "HSE06": {"valence_band_top_eV": -0.17, "conduction_band_bottom_eV": 0.64}}, "host_static_permittivity_in_r²SCAN_principal_values": [14.5, 81.7, 81.7], "r²SCAN+rVV10": {"moments_and_shares": "within VASP's atomic spheres", "nearest_atoms_of_the_replaced_atom_Å": {"Se": [2.84, 2.85, 2.86, 3.07, 3.07, 3.07]}, "by_charge": {"0": {"nearest_atoms_Å": {"Se": [2.88, 2.88, 2.88, 2.93, 2.94, 2.94]}, "guest_off_its_site_Å": 0.1, "largest_move_of_a_host_atom_Å": 0.08, "the_cell's_moment_μB": 0, "highest_filled_orbital": {"eV": -0.32, "percent_on_the_guest": 1}, "lowest_empty_orbital": {"eV": 1.17, "percent_on_the_guest": 1}}}}, "HSE06": {"moments_and_shares": "Hirshfeld's and Voronoi's, in our DFT code", "nearest_atoms_of_the_replaced_atom_Å": {"Se": [2.84, 2.84, 2.85, 3.06, 3.06, 3.07]}, "by_charge": {"0": {"nearest_atoms_Å": {"Se": [2.88, 2.88, 2.89, 2.92, 2.93, 2.93]}, "guest_off_its_site_Å": 0.12, "largest_move_of_a_host_atom_Å": 0.07, "the_cell's_moment_μB": 0, "highest_filled_orbital": {"eV": -0.33, "percent_on_the_guest": 1}, "lowest_empty_orbital": {"eV": 1.43, "percent_on_the_guest": 1}}}}, "DD-RSH-CAM": {"moments_and_shares": "Hirshfeld's and Voronoi's, in our DFT code", "nearest_atoms_of_the_replaced_atom_Å": {"Se": [2.84, 2.84, 2.85, 3.07, 3.07, 3.07]}, "by_charge": {"0": {"nearest_atoms_Å": {"Se": [2.88, 2.89, 2.89, 2.93, 2.94, 2.94]}, "guest_off_its_site_Å": 0.11, "largest_move_of_a_host_atom_Å": 0.07, "the_cell's_moment_μB": 0, "highest_filled_orbital": {"eV": -0.36, "percent_on_the_guest": 1}, "lowest_empty_orbital": {"eV": 1.33, "percent_on_the_guest": 1}}}}}, "structure": {"host": {"relaxed_in": "r²SCAN+rVV10", "relaxed_by": "our DFT code", "cell": {"a": 4.145, "c": 29.28}, "sites": [["Bi", "6c", 0, 0, 0.3994], ["Se", "3a", 0, 0, 0], ["Se", "6c", 0, 0, 0.2143]], "starting_structure": "a measured one from the Crystallography Open Database"}, "defect_in_r²SCAN+rVV10": {"supercell_vectors_Å": [[-10.362, 3.589, 0.0], [-4.145, -4.786, -9.76], [-6.217, -5.982, 9.76]], "the_16_nearest_atoms_from_the_guest_by_charge_Å": {"0": [["Se", 2.06, -1.19, 1.62], ["Se", -2.06, -1.19, 1.62], ["Se", 0.0, 2.39, 1.6], ["Se", 2.01, 1.17, -1.78], ["Se", -0.01, -2.33, -1.78], ["Se", -2.03, 1.17, -1.77], ["Bi", 2.07, -3.58, 0.13], ["Bi", 2.06, 3.59, 0.11], ["Bi", -2.08, -3.58, 0.13], ["Bi", -4.14, -0.01, 0.13], ["Bi", -2.06, 3.59, 0.11], ["Bi", 4.15, -0.02, 0.12], ["Bi", 2.07, -1.2, -3.76], ["Bi", 0.0, 2.41, -3.77], ["Bi", -2.09, -1.2, -3.77], ["Se", 2.06, 1.19, 4.44]]}}}, "notes": {"on all the methods": ["Charges from +2 to −2 were calculated, in a supercell of 50 atoms whose images lie 11.0 Å apart. There, at one mean-value k-point, away from Γ, VASP relaxed 30 defect structures with PBEsol, and then, with r²SCAN+rVV10, the best at each charge that the defect held. A relaxation stops, often at its first step in the second functional, once it is predicted to gain under 4 meV more in the first or 8 meV in the second (16 after its first step), and that gain is counted. One that runs out of steps may have up to 50 meV left. The size correction (after Kumagai and Oba) uses a static permittivity of 15 to 82 by axis. Of the structures in PBEsol, 4 began from random distortions, at a charge of 0. Where PBEsol left other forms near the best there, the lowest few were relaxed in r²SCAN+rVV10 too. That stage found no clearly lower state that is counted.", "The 4f electrons of Gd are held in the core, so any band edge, level or trapping that they would bring is left out.", "An electron that might trap itself beside it wasn't sought.", "Only the nearest neighbours are listed, so longer bonds may be left out.", "Every value leaves out spin–orbit coupling, which in r²SCAN+rVV10 narrows the host's gap by 0.55 eV (91%).", "The host was relaxed with its symmetry kept. On a coarser k-mesh that both codes took, VASP's gap with the supercell's PAW files differs from our DFT code's in HSE06 by +0.001 eV (+0.1%), and in DD-RSH-CAM by +0.022 eV (+3.0%).", "DD-RSH-CAM's share of exact exchange comes from the electronic permittivity in r²SCAN, and wasn't made self-consistent. Fitted to the screening in the random-phase approximation on r²SCAN's bands, its inverse range is 1.19 Å⁻¹.", "Spin–orbit coupling closes the host's gap in r²SCAN, or nearly does, and may invert its bands, so that gap's change may understate how far the edges move.", "The search can still miss a lower structure. In 91 settled defects of a random sample, twelve further random starting structures at each charge that they held lowered the least energy at some Fermi level by over 0.1 eV in 11, in r²SCAN's first supercell. The median of those falls was 0.4 eV (17% of the gap), and the largest 1.9 eV. Counting unstable charges too, 27 of 424 states fell by over 0.1 eV. This record's values include no such further random structures.", "To scale any error here, 0.1 eV is 12% of this crystal's gap in HSE06. The tests and other runs of ours that the methods' notes cite mostly used earlier builds of the programs."], "on r²SCAN+rVV10": ["Aligned by the mean electrostatic potential, HSE06's valence-band top lies 0.17 eV below r²SCAN+rVV10's, and its conduction-band bottom 0.05 eV above r²SCAN+rVV10's, whose gap is 0.59 eV with the supercell's settings. Unless it is said below, a deep level stays put while those edges move, so its depth changes by that edge's shift.", "With r²SCAN+rVV10, VASP also relaxed the states that are stable or nearly so in a larger supercell, of 95 atoms whose images lie 14.3 Å apart, and corrected them likewise. That changed their energies by +0.09 eV at 0. In that cell they and the perfect crystal were last relaxed with four k-points in place of one, which by itself changed their energies by up to 0.14 eV. The results include those changes, while the structures are the first cell's. Any other charge takes the change of the nearest one that was repeated. Counting from the valence-band top, the first cell alone gave no level in the gap.", "The defect is neutral at every Fermi level, with no level in the gap. No positive state was found to be stable in the gap (though the crossing (+2/0) lies only 0.43 eV inside the valence band).", "At a charge of 0, it has 6 Se at 2.88 to 2.94 Å, where Bi had 6 Se at 2.85 to 3.08 Å.", "The formation energies count from the elements at 0 K, and not from a real growth, since a compound that limits that is held out so that predictions can be checked on it. So they don't tell how readily the defect forms, and may be below zero."], "on HSE06": ["Our DFT code then relaxed the perfect cell and two of the defect's structures in HSE06, on the same lattice but without dispersion forces. The perfect cell's atoms moved by up to 0.03 Å, which gained 0.04 eV, and the defect's structures were given the same moves beforehand. The valence-band top and the gap of 0.84 eV are HSE06's by our DFT code for the crystal's own cell, whose atoms were relaxed likewise, but on a k-mesh and with its symmetry kept. That widened the gap by 0.03 eV.", "At each structure's end our DFT code searched for a lower electronic state, with the net spin free. The atoms were held in that search, so it can miss a state that is lower only once they have moved. For the states that count it found none more than 0.03 eV lower.", "With r²SCAN+rVV10, VASP also relaxed the states that are stable or nearly so in a larger supercell, of 95 atoms whose images lie 14.3 Å apart, and corrected them likewise. That changed their energies by +0.09 eV at 0. In that cell they and the perfect crystal were last relaxed with four k-points in place of one, which by itself changed their energies by up to 0.14 eV. HSE06 wasn't run in that cell, and its energies at those charges are given the same changes. Any other charge takes the change of the nearest one that was repeated.", "The defect is neutral at every Fermi level, with no level found in the gap. No positive state was found to be stable in the gap (though the crossing (+2/0) lies only 0.25 eV inside the valence band). No negative state was found to be stable in the gap.", "Counting from the valence-band top, the study from r²SCAN+rVV10's energies, in HSE06's gap of 0.81 eV on r²SCAN's structure, has no level in the gap.", "At a charge of 0, it has 6 Se at 2.88 to 2.93 Å, where Bi had 6 Se at 2.84 to 3.07 Å.", "At a charge of +2 it can rearrange, but the best such structure that was found misses being stable by 0.50 eV where it comes nearest: it has 6 Se at 2.79 to 2.95 Å, where Bi had 6 Se at 2.84 to 3.07 Å, and lies 0.4 Å off the site, and 2 Se atoms have moved 0.9 to 1.0 Å off their sites, and two Se have formed a bond of 2.38 Å.", "The defect's own relaxation in HSE06 gained 0.03 eV at +2 and 0.01 eV at 0."], "on DD-RSH-CAM": ["Our DFT code then relaxed the perfect cell and two of the defect's structures in DD-RSH-CAM, on the same lattice but without dispersion forces. The perfect cell's atoms moved by up to 0.01 Å, which gained 0.01 eV, and the defect's structures were given the same moves beforehand. The valence-band top and the gap of 0.75 eV are DD-RSH-CAM's by our DFT code for the crystal's own cell, whose atoms were relaxed likewise, but on a k-mesh and with its symmetry kept. That widened the gap by 0.02 eV. DD-RSH-CAM's share of exact exchange falls from 100% at short range to 6% at long range, which is the inverse of the crystal's electronic permittivity, and is half way between at 0.4 Å.", "At each structure's end our DFT code searched for a lower electronic state, with the net spin free. The atoms were held in that search, so it can miss a state that is lower only once they have moved. For the states that count it found none more than 0.03 eV lower.", "With r²SCAN+rVV10, VASP also relaxed the states that are stable or nearly so in a larger supercell, of 95 atoms whose images lie 14.3 Å apart, and corrected them likewise. That changed their energies by +0.09 eV at 0. In that cell they and the perfect crystal were last relaxed with four k-points in place of one, which by itself changed their energies by up to 0.14 eV. DD-RSH-CAM wasn't run in that cell, and its energies at those charges are given the same changes. Any other charge takes the change of the nearest one that was repeated.", "The defect is neutral at every Fermi level, with no level found in the gap. No positive state was found to be stable in the gap (though the crossing (+2/0) lies only 0.36 eV inside the valence band). No negative state was found to be stable in the gap.", "Counting from the valence-band top, the study from r²SCAN+rVV10's energies, in HSE06's gap of 0.8 eV, has no level in the gap.", "At a charge of 0, it has 6 Se at 2.88 to 2.94 Å, where Bi had 6 Se at 2.85 to 3.08 Å.", "At a charge of +2 it can rearrange, but the best such structure that was found misses being stable by 0.71 eV where it comes nearest: it has 6 Se at 2.79 to 2.96 Å, where Bi had 6 Se at 2.85 to 3.08 Å, and lies 0.4 Å off the site, and 2 Se atoms have moved 0.9 to 1.0 Å off their sites, and two Se have formed a bond of 2.38 Å.", "The defect's own relaxation in DD-RSH-CAM gained 0.02 eV at +2 and 0.01 eV at 0."]}, "run_times": ["HSE06 single point, with a search for lower states, in our DFT code (50 atoms): 440 s on 8 vCPUs (AMD EPYC).", "HSE06 relaxation, with a search for lower states, in our DFT code, 3 runs (50 atoms): 474 to 739 s each on 8 vCPUs (AMD EPYC, Intel Xeon).", "HSE06 band edges of the host in our DFT code, 2 runs (5 atoms): 9 to 10 s each on 16 vCPUs (AMD EPYC).", "HSE06 relaxation of the host's own cell in our DFT code (5 atoms): 45 s on 8 vCPUs (Intel Xeon).", "DD-RSH-CAM single point, with a search for lower states, in our DFT code (50 atoms): 455 s on 8 vCPUs (AMD EPYC).", "DD-RSH-CAM relaxation, with a search for lower states, in our DFT code, 3 runs (50 atoms): 617 to 735 s each on 8 vCPUs (AMD EPYC, Intel Xeon).", "DD-RSH-CAM band edges of the host in our DFT code, 2 runs (5 atoms): 13 to 14 s each on 16 vCPUs (AMD EPYC).", "DD-RSH-CAM relaxation of the host's own cell in our DFT code (5 atoms): 32 s on 8 vCPUs (AMD EPYC).", "HSE06 single point of a reference in our DFT code, 2 runs (2 atoms): 19 to 33 s each on 8 vCPUs (AMD EPYC).", "r²SCAN+rVV10 single point, with a search for lower states, in our DFT code, 2 runs (50 atoms): 74 to 75 s each on 8 vCPUs (AMD EPYC, Intel Xeon).", "r²SCAN+rVV10 single point of a reference in our DFT code, 2 runs (2 atoms): 4 to 6 s each on 8 vCPUs (AMD EPYC)."]}